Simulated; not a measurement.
{"formula": "MgIn8", "space_group": "I4/mmm", "property": "Bader charges", "method": {"name": "r²SCAN, with Bader's analysis of the density", "program": "our DFT code", "known_error": "In our tests on over 100 crystals, our DFT code's and VASP's mean charges of an element differed by 0.01 e in the median, and by about 0.3 e at most, in perchlorates, where our DFT code's match a calculation with all the electrons."}, "notes": ["Sites are numbered by element in the order of the structure's list, and are given only where an element's atoms differ by 0.05 e or more.", "A Bader charge is not an oxidation state: in a salt it's usually smaller, and in an alloy it also counts how the atoms share the space.", "Our own script averages the atoms' charges, and gives any maximum of the density on a bond between two like atoms of a non-metal or metalloid to those atoms.", "Electrons between the atoms, as in an electride, count as an atom's unless the density has a maximum there."], "structure": {"cell": {"a": 9.894, "c": 4.666}, "sites": [["Mg", "2a", 0, 0, 0], ["In", "8h", 0.3359, 0.3359, 0], ["In", "8i", 0.3305, 0, 0]], "relaxed_in": "r²SCAN", "starting_structure": "a calculated one from the Alexandria database"}, "values": {"mean_charges_e": {"Mg": 1.39, "In": -0.17}, "charges_of_unlike_sites_e": {"In1": -0.22, "In2": -0.12}, "mean_basin_volumes_Å3": {"Mg": 9.1, "In": 27.4}}, "ground_state": {"method": "r²SCAN", "program": "our DFT code", "energy_above_hull_meV_per_atom": 24, "magnetic_order": "none"}, "run_times": {"this_property": ["Our DFT code, r²SCAN single point with Bader charges (9 atoms, 375 k-points): 18 s on 4 vCPUs (AMD EPYC)."]}}